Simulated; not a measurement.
{"property": "core-level binding energies and their shifts (XPS)", "surface": "amorphous InGaZnO₄ with 6.9 OH per nm²", "species": "What this step leaves on the surface.", "step": "Co-reactant's ligand exchange, on amorphous InGaZnO₄ with 6.9 OH per nm²: first GaEt₃ binds at O–H and loses Et as C₂H₆; and in this step H₂O replaces the grafted group's Et with OH, releasing C₂H₆", "equation": "O–GaEt₂* + H₂O → O–GaEt(OH)* + C₂H₆", "notation": "A star marks what is bound to the surface. The atoms before a grafted atom count the surface's hydrogens that its ligands have taken, and it may be bonded to more. Et is ethyl.", "molecules": ["GaEt₃, triethylgallium (TEGa)", "H₂O, water", "C₂H₆, ethane"], "structure_from": "r²SCAN+rVV10 in our DFT code relaxed it, after a search with a learned potential. In that functional the step's energy is -1.24 eV, where a negative one is downhill. That doesn't show that the step occurs, and the product may have lower forms.", "series": ["Core levels after a step on several surfaces: first GaEt₃ binds at X–H and loses Et as C₂H₆; and in this step H₂O replaces the grafted group's Et with OH, releasing C₂H₆, changing the surface", "Core levels after a step on amorphous InGaZnO₄ with 6.9 OH per nm²: first MEt₃ binds at O–H and loses Et as C₂H₆; and in this step H₂O replaces the grafted group's Et with OH, releasing C₂H₆, changing the central atom M", "Core levels after a step on amorphous InGaZnO₄ with 6.9 OH per nm²: first GaL₃ binds at O–H and loses L as HL; and in this step H₂O replaces the grafted group's L with OH, releasing HL, changing the ligand L"], "slab": "The slab was cut from a glass that the learned potential PET-MAD-S 1.6 quenched from the melt, and that r²SCAN+rVV10 relaxed to zero stress. Its lower part is held, and carries three split water molecules. That potential placed the water, and annealed the slab, and r²SCAN+rVV10 then chose among several forms. Here its cell has 56 O, 12 Zn, 12 In, 13 Ga, 19 H and 2 C in all, on 1.16 nm², which makes 0.86 of the added species per nm². This is one patch of 1.2 nm² of one glass, whose sites differ from each other and from other patches'. The clean face is metastable, as a rearranged form of a slab of 105 atoms lies about 0.4 eV lower in r²SCAN+rVV10.", "definition": "A binding energy is the energy that takes one electron out of that atom's core shell, with the other electrons relaxed and the nuclei held, as in the main line of an X-ray photoelectron spectrum (XPS). It counts from the clean face's vacuum level, with the substrate's own lines held where they are on the clean face, as spectra are aligned in practice. A measured spectrum counts from the sample's Fermi level, and so lies several eV lower, so it's the distances between the lines here, the substrate's included, that compare with one. A shift is this line less the other, so that a positive one is a higher binding energy. Its initial-state part is the change in the depth of the shell's Kohn–Sham level without a hole, and its final-state part is the rest, which is negative where the hole is better screened. Satellites, multiplets and vibrations are left out.", "method": "Plane-wave PAW DFT in VASP 6.6.1, in r²SCAN, HSE06 and PBEsol, all on that one structure, with a cutoff of 450 eV, real-space projectors, Gaussian smearing of 0.05 eV, the Γ point, and the Coulomb kernel cut off across the vacuum. The PAW files are O, Zn, In_d, Ga_d, H and C. Each energy is the difference of two self-consistent total energies, with and without the hole (ΔSCF). The hole is spherical and has no spin, and the rest of the core is frozen. The runs have no spin. The electron leaves the slab. Our own classical correction turns the thin slab, with a hole in every cell, into a thick solid with one hole. It treats the hole as a charge in a layered dielectric (after Komsa and Pasquarello, Phys. Rev. Lett. 110, 095505, 2013), whose permittivity is the slab's own answer to a field in r²SCAN. With a hole the bands' fillings are held, with few or no empty bands, so VASP's warnings of too few bands and of their order are expected. The energy is minimised until a step gains under 3 meV, or for at most 16 steps (twice, if those still gain over 30), in PBEsol from the ground state's orbitals, and then in each other functional from the last one's. That aims at the state which grows out of the ground state, though where the hole pulls an empty level down, electrons can drift into it. Charges are Bader's, from critic2, and count the hole's own. They're only a rough guide to a shift, since a hole makes its atom's basin swell, and the border between two atoms of one element moves easily. So a species' gain of Bader electrons overstates what the hole draws from the slab, most of all where its atom is bonded to the surface. A bond here is a distance within about 0.4 Å of the sum of two covalent radii.", "scale": "The calculation gives only differences, so each functional is made to match one measured line of each element, which no shift depends on: Ga 2p3/2 at 1116.4 eV from the Fermi level in gallium (as given by the X-Ray Data Booklet), with HSE06 made to match r²SCAN on GaMe3 gas instead; O 1s at 539.9 eV in H2O gas (as given by Ozaki et al., 2016); C 1s at 290.84 eV in CH4 gas (as given by Wang and Chong, 2025); Zn 2p3/2 at 1021.8 eV from the Fermi level in zinc (as given by the X-Ray Data Booklet), with HSE06 made to match r²SCAN on ZnMe2 gas instead; In 3d5/2 at 443.9 eV from the Fermi level in indium (as given by the X-Ray Data Booklet), with HSE06 made to match r²SCAN on InMe3 gas instead. ", "known_errors": "Our lab check was on OH, water and small molecules on oxides, half of them on TiO₂. r²SCAN missed 14 measured shifts between two lines of one element in one sample by 0.30 eV on average, or 11% of their mean size (HSE06 by 0.31 eV and PBEsol by 0.29 eV), and by 1.1 at most, and had the right sign in 14 of the 14 of 0.2 eV or more. It missed 4 distances between lines of unlike elements by 0.34 eV on average, or 0.16% (HSE06 by 0.26 eV and PBEsol by 0.53 eV), and by 0.5 at most. That met our own marks. It had no case like this one, with such a species on this sort of substrate, so these values' errors may be larger. The scale of Ga, Zn and In is set in a metallic crystal, and carries over to other materials less well. On such scales r²SCAN's binding energies of gases were off from measurements by -0.1 to +0.1 eV for Sn, -1.2 to -0.3 eV for Ti, -1.1 to -0.3 eV for Cr, +0.3 to +0.4 eV for Fe and +0.2 to +0.9 eV for Co (at most 0.3%), and no other element was tested. A distance between such a line and another element's has that error too, and shifts between like compounds should be surer. On the molecules by which we chose the PAW files, r²SCAN's shifts differed on average from those of all-electron PySCF, whose whole core relaxes, by 0.04 eV for Ga (2%; 4 molecules; 0.29 eV in the final-state part alone), 0.03 eV for O (2%; 8 molecules; 0.05 eV in the final-state part alone), 0.05 eV for C (1%; 10 molecules; 0.03 eV in the final-state part alone), 0.14 eV for Zn (6%; 3 molecules; 0.29 eV in the final-state part alone) and 0.04 eV for In (2%; 3 molecules; 0.08 eV in the final-state part alone). In tests on a few insulators and semiconductors, a line moved by 0.03 eV on average and 0.16 at most with the holes twice as far apart, at the same coverage (21 holes, in PBEsol); by 0.03 eV on average and 0.10 at most with a thicker slab (9 holes, in PBEsol); by 0.01 eV on average and 0.08 at most with a finer k-mesh (15 holes, in PBEsol); by 0.03 eV on average and 0.13 at most with a cutoff of 600 eV and exact projectors (9 holes, in r²SCAN). Between our thin slabs of one compound, the distance of the substrate's own lines from each other varies by up to about 0.4 eV (0.7 in SrTiO₃). No shift of a surface species from a free molecule was checked against measurements, and such a one also has the error of the face's vacuum level. The lines are for this coverage, and include the field of the species in the other cells. In three PBEsol tests outside metals, a quarter of the coverage moved a line by 0.14 to 0.37 eV, or 14 to 27% of the species' change to the vacuum level. A line also depends on its structure: bonds 0.02 Å shorter moved one molecule's Hf 4f by 0.22 eV.", "doubts_on_the_structure": ["Each line's atom is described by its bonds in the structure that was used."], "substrate": {"about": "Its own lines are of a hole on one atom near the clean slab's middle, which is only 5 Å under its outermost atoms, moved by their initial-state shifts to the mean of that element's atoms there.", "binding_energy_eV": {"In 3d5/2": {"r²SCAN": 448.97, "HSE06": 449.05, "PBEsol": 448.82}, "Ga 2p3/2": {"r²SCAN": 1121.72, "HSE06": 1121.84, "PBEsol": 1121.49}, "Zn 2p3/2": {"r²SCAN": 1025.85, "HSE06": 1025.97, "PBEsol": 1025.75}, "O 1s": {"r²SCAN": 534.55, "HSE06": 534.54, "PBEsol": 534.64}}, "standard_deviation_of_those_atoms'_levels_in_r²SCAN_eV": {"In": 0.35, "Ga": 0.36, "Zn": 0.21, "O": 0.43}, "electronic_permittivity_in_the_slab's_middle_in_r²SCAN": 4.0, "change_of_the_vacuum_level_from_the_clean_face's_in_r²SCAN_eV": 0.05}, "lines": [{"line": "Ga 2p3/2", "atom": "Ga1", "which_is": "Ga in C2H6GaO, bonded to O and C, and to 2 O of the surface", "atoms_like_it_with_itself": 1, "bond_lengths_ang": {"O": [1.93], "C": [1.95], "surface O": [1.87, 1.93]}, "height_over_the_clean_face's_outermost_heavy_atom_ang": 0.7, "binding_energy_eV": {"r²SCAN": 1122.01, "HSE06": 1122.11, "PBEsol": 1121.86}, "shifts": [{"from": "the substrate's own line", "eV": {"r²SCAN": 0.29, "HSE06": 0.26, "PBEsol": 0.37}, "initial-state_part_in_r²SCAN_eV": 0.04, "final-state_part_in_r²SCAN_eV": 0.25}, {"from": "free GaEt3's Ga bonded to 3 C", "eV": {"r²SCAN": -0.75, "HSE06": -0.66, "PBEsol": -0.81}, "initial-state_part_in_r²SCAN_eV": -0.19, "final-state_part_in_r²SCAN_eV": -0.56}], "in_r²SCAN": {"bader_charge_without_and_with_the_hole_e": [1.66, 2.0], "species'_gain_of_bader_electrons_with_the_hole": 0.33, "correction_for_the_hole's_images_already_included_eV": 3.04}}, {"line": "O 1s", "atom": "O2", "which_is": "O in C2H6GaO, bonded to H and Ga, and to Ga of the surface", "atoms_like_it_with_itself": 1, "bond_lengths_ang": {"H": [0.98], "Ga": [1.93], "surface Ga": [2.02]}, "hydrogen_bonds": ["donated to O, 1.87 Å from the H"], "height_over_the_clean_face's_outermost_heavy_atom_ang": -0.3, "binding_energy_eV": {"r²SCAN": 536.31, "HSE06": 536.3, "PBEsol": 536.3}, "shifts": [{"from": "the substrate's own line", "eV": {"r²SCAN": 1.77, "HSE06": 1.77, "PBEsol": 1.65}, "initial-state_part_in_r²SCAN_eV": 0.6, "final-state_part_in_r²SCAN_eV": 1.17}, {"from": "free H2O's O bonded to 2 H", "eV": {"r²SCAN": -3.59, "HSE06": -3.6, "PBEsol": -3.6}, "initial-state_part_in_r²SCAN_eV": -0.24, "final-state_part_in_r²SCAN_eV": -3.35}], "in_r²SCAN": {"bader_charge_without_and_with_the_hole_e": [-1.42, -0.88], "species'_gain_of_bader_electrons_with_the_hole": 0.26, "correction_for_the_hole's_images_already_included_eV": 2.9}}, {"line": "C 1s", "atom": "C3", "which_is": "C in C2H6GaO, bonded to 2 H, C and Ga", "atoms_like_it_with_itself": 1, "bond_lengths_ang": {"H": [1.09, 1.09], "C": [1.53], "Ga": [1.95]}, "height_over_the_clean_face's_outermost_heavy_atom_ang": 2.5, "binding_energy_eV": {"r²SCAN": 288.8, "HSE06": 288.85, "PBEsol": 288.91}, "shifts": [{"from": "free GaEt3's C bonded to 2 H, C and Ga", "eV": {"r²SCAN": -0.68, "HSE06": -0.66, "PBEsol": -0.7}, "initial-state_part_in_r²SCAN_eV": 0.15, "final-state_part_in_r²SCAN_eV": -0.83}], "in_r²SCAN": {"bader_charge_without_and_with_the_hole_e": [-0.32, -1.17], "species'_gain_of_bader_electrons_with_the_hole": 0.2, "correction_for_the_hole's_images_already_included_eV": 3.27}}, {"line": "C 1s", "atom": "C4", "which_is": "C in C2H6GaO, bonded to 3 H and C", "atoms_like_it_with_itself": 1, "bond_lengths_ang": {"H": [1.09, 1.09, 1.09], "C": [1.53]}, "height_over_the_clean_face's_outermost_heavy_atom_ang": 3.2, "binding_energy_eV": {"r²SCAN": 289.56, "HSE06": 289.59, "PBEsol": 289.56}, "shifts": [{"from": "free GaEt3's C bonded to 3 H and C", "eV": {"r²SCAN": -0.76, "HSE06": -0.74, "PBEsol": -0.78}, "initial-state_part_in_r²SCAN_eV": -0.05, "final-state_part_in_r²SCAN_eV": -0.71}], "in_r²SCAN": {"bader_charge_without_and_with_the_hole_e": [0.03, -1.07], "species'_gain_of_bader_electrons_with_the_hole": 0.13, "correction_for_the_hole's_images_already_included_eV": 3.42}}, {"line": "O 1s", "atom": "O5", "which_is": "surface O bonded to H and In, and to Ga of the species", "atoms_like_it_with_itself": 1, "bond_lengths_ang": {"H": [0.98], "In": [2.2], "species Ga": [1.93]}, "hydrogen_bonds": ["donated to O, 1.89 Å from the H"], "height_over_the_clean_face's_outermost_heavy_atom_ang": 0.3, "binding_energy_eV": {"r²SCAN": 536.14, "HSE06": 536.15, "PBEsol": 536.14}, "shifts": [{"from": "the substrate's own line", "eV": {"r²SCAN": 1.6, "HSE06": 1.62, "PBEsol": 1.49}, "initial-state_part_in_r²SCAN_eV": 0.47, "final-state_part_in_r²SCAN_eV": 1.13}], "in_r²SCAN": {"bader_charge_without_and_with_the_hole_e": [-1.32, -0.81], "correction_for_the_hole's_images_already_included_eV": 2.92}}, {"line": "Ga 2p3/2", "atom": "Ga6", "which_is": "surface Ga bonded to 4 O, and to O of the species", "atoms_like_it_with_itself": 1, "bond_lengths_ang": {"O": [1.89, 1.9, 1.91, 2.02], "species O": [2.02]}, "height_over_the_clean_face's_outermost_heavy_atom_ang": -2.3, "binding_energy_eV": {"r²SCAN": 1121.94, "HSE06": 1122.1, "PBEsol": 1121.73}, "shifts": [{"from": "the substrate's own line", "eV": {"r²SCAN": 0.22, "HSE06": 0.26, "PBEsol": 0.24}, "initial-state_part_in_r²SCAN_eV": -0.02, "final-state_part_in_r²SCAN_eV": 0.24}], "in_r²SCAN": {"bader_charge_without_and_with_the_hole_e": [1.94, 2.32], "correction_for_the_hole's_images_already_included_eV": 2.66}}, {"line": "Zn 2p3/2", "atom": "Zn7", "which_is": "surface Zn bonded to 4 O", "atoms_like_it_with_itself": 1, "bond_lengths_ang": {"O": [1.9, 1.96, 2.0, 2.01]}, "height_over_the_clean_face's_outermost_heavy_atom_ang": -2.6, "binding_energy_eV": {"r²SCAN": 1026.18, "HSE06": 1026.33, "PBEsol": 1026.08}, "shifts": [{"from": "the substrate's own line", "eV": {"r²SCAN": 0.34, "HSE06": 0.36, "PBEsol": 0.34}, "initial-state_part_in_r²SCAN_eV": 0.15, "final-state_part_in_r²SCAN_eV": 0.19}], "in_r²SCAN": {"bader_charge_without_and_with_the_hole_e": [1.29, 1.89], "correction_for_the_hole's_images_already_included_eV": 2.61}}, {"line": "O 1s", "atom": "O8", "which_is": "surface O bonded to Ga and In, and to Ga of the species", "atoms_like_it_with_itself": 1, "bond_lengths_ang": {"Ga": [1.88], "In": [2.07], "species Ga": [1.87]}, "height_over_the_clean_face's_outermost_heavy_atom_ang": -0.4, "binding_energy_eV": {"r²SCAN": 534.92, "HSE06": 534.92, "PBEsol": 535.05}, "shifts": [{"from": "the substrate's own line", "eV": {"r²SCAN": 0.37, "HSE06": 0.38, "PBEsol": 0.41}, "initial-state_part_in_r²SCAN_eV": -0.09, "final-state_part_in_r²SCAN_eV": 0.46}], "in_r²SCAN": {"bader_charge_without_and_with_the_hole_e": [-1.26, -0.77], "correction_for_the_hole's_images_already_included_eV": 2.84}}], "agreement_of_the_functionals": {"shifts_whose_sign_they_agree_on": 10, "shifts_whose_sign_they_disagree_on": 0, "their_mean_span": "0.07 eV, or 7% of the shifts' mean size"}, "clean_face's_top_atoms'_binding_energies_in_r²SCAN_eV": ["O bonded to H, Ga and In, 2.7 Å deep: 535.99", "O bonded to H, Ga and In, 0.3 Å deep: 537.20", "Ga bonded to 4 O, 2.0 Å deep: 1121.90", "Ga bonded to 4 O, 2.5 Å deep: 1122.23", "Zn bonded to 4 O, 1.8 Å deep: 1026.25", "O bonded to H and Ga, 0.0 Å deep: 536.09", "O bonded to H and Ga, 0.4 Å deep: 536.46", "O bonded to H and 2 Zn, 1.8 Å deep: 536.45", "O bonded to H, In and Zn, 0.5 Å deep: 535.83", "Ga bonded to 5 O, 1.8 Å deep: 1122.26"], "structure": {"about": "In Å, with z along the outward normal. The atoms with lines are numbered, and the rest of the species and the slab's nearest atoms follow.", "cell_ang": [[10.829, 0.0, 0.0], [0.318, 10.751, 0.0], [0.0, 0.0, 26.0]], "atoms": ["Ga1 0.00 0.00 0.00", "O2 -1.69 -0.08 -0.93", "C3 -0.24 0.52 1.86", "C4 1.08 0.85 2.54", "O5 1.09 -1.55 -0.34", "Ga6 -1.82 0.01 -2.94", "Zn7 2.09 -4.00 -3.29", "O8 1.22 0.92 -1.08", "H 1.60 1.66 2.03", "H 0.94 1.16 3.58", "H 1.75 -0.01 2.55", "H -0.77 -0.28 2.39", "H -0.91 1.39 1.87", "H -2.33 0.54 -0.52", "H 0.65 -2.42 -0.42", "O -3.06 2.25 -0.70", "Ga 0.74 2.04 -2.51", "O -1.15 1.77 -2.99", "O 2.19 -2.12 -3.52", "O -3.66 -0.40 -3.17", "O -0.42 -1.29 -2.82", "O 3.19 -5.38 -2.45", "O 0.18 -4.57 -3.37", "O 3.30 -4.01 -4.91", "O -1.44 -0.15 -4.91", "In 2.03 -0.67 -2.12", "H 3.81 -5.10 -1.75", "H -3.61 2.89 -0.24", "O 0.00 3.35 -1.27", "O 1.54 0.72 -3.78", "Ga -1.79 3.01 -1.74", "Zn 4.36 -5.55 -4.04", "O -0.46 -3.90 -0.82", "H 2.13 -6.87 -2.85", "Ga 3.50 -2.17 -5.32", "Ga -1.61 1.53 -5.68", "H 4.33 0.51 -1.27", "In 0.46 -1.20 -4.74"]}, "run_times": ["the ground state of a slab in VASP, in PBEsol and then r²SCAN and then HSE06, with its answer to a field (114 atoms): 2,108 s on 16 vCPUs (AMD EPYC).", "a core hole of a slab in VASP, in PBEsol and then r²SCAN and then HSE06, 8 runs (114 atoms): 760 to 1,440 s each on 16 vCPUs (AMD EPYC, Intel Xeon)."]}